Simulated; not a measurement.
{"formula": "La5Ni2Si", "space_group": "I4/mcm", "property": "Bader charges", "method": {"name": "r²SCAN, with Bader's analysis of the density", "program": "our DFT code", "known_error": "In our tests on over 100 crystals, our DFT code's and VASP's mean charges of an element differed by 0.01 e in the median, and by about 0.3 e at most, in perchlorates, where our DFT code's match a calculation with all the electrons."}, "notes": ["Sites are numbered by element in the order of the structure's list, and are given only where an element's atoms differ by 0.05 e or more.", "A Bader charge is not an oxidation state: in a salt it's usually smaller, and in an alloy it also counts how the atoms share the space.", "Our own script averages the atoms' charges, and gives any maximum of the density on a bond between two like atoms of a non-metal or metalloid to those atoms.", "Electrons between the atoms, as in an electride, count as an atom's unless the density has a maximum there."], "values": {"mean_charges_e": {"La": 0.97, "Ni": -1.45, "Si": -1.94}, "charges_of_unlike_sites_e": {"La1": 1.01, "La2": 0.96}, "mean_basin_volumes_Å3": {"La": 26.0, "Ni": 23.6, "Si": 33.9}}, "structure": {"cell": {"a": 7.995, "c": 13.223}, "sites": [["La", "4c", 0, 0, 0], ["La", "16l", 0.1625, 0.6625, 0.1415], ["Ni", "8h", 0.3788, 0.8788, 0], ["Si", "4a", 0, 0, 0.25]], "relaxed_in": "r²SCAN", "starting_structure": "a calculated one from the Alexandria database"}, "ground_state": {"method": "r²SCAN", "program": "our DFT code", "energy_above_hull_meV_per_atom": 38, "magnetic_order": "none"}, "run_times": {"this_property": ["Our DFT code, r²SCAN single point with Bader charges (16 atoms, 245 k-points): 17 s on 16 vCPUs (AMD EPYC)."]}}